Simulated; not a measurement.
{"fragment": "cyclo[CH2CH2CH2CH2CHCH]", "formula": "C6H10", "face": "Ru(10-15)", "about": "Part of a network of reactions for the thermal atomic layer deposition of Ru on itself. The slab was cut from the crystal at rev-vdW-DF2's lattice (a = 2.711, c = 4.276 Å), and is 7.2 Å thick, with its lowest 50% of atoms held. It has narrow (0001) terraces, between steps of both close-packed sorts. In rev-vdW-DF2's tests of this slab with Cl, CO and an adatom, a finer k-mesh than the energies' moved an energy of adsorption by up to 0.01 eV (0.6%), a wider cell (where the site was the same) by 0.01 eV (0.6%), and more held layers by 0.13 eV (7.0%), where the percentages are of those energies' mean size.", "method": "Plane-wave PAW DFT. rev-vdW-DF2 made the structures and vibrations, from starts that learned potentials proposed, and r²SCAN+rVV10, optB88-vdW and RPBE are single points on those structures. optB88-vdW is close kin to rev-vdW-DF2, so their agreement shows little, and RPBE has no dispersion, so it binds large fragments too weakly. A star marks what is adsorbed. Each fragment is alone in its cell on a clean face, where a film that grows is crowded and rough. Energies are electronic, with no zero-point energy unless they say so. The slab is Ru80, with its lowest 40 atoms held, in a cell of 1.35 nm² by 25 Å, with a dipole correction. Its k-mesh is 2×2 shifted for structures and 3×3 for energies, which are extrapolated from a Gaussian smearing of 0.2 eV. Each energy had a search for lower electronic states. rev-vdW-DF2's also tested for a magnet, and the other methods have spin only where it found one. Free molecules and solids were relaxed in rev-vdW-DF2 too, in cells and meshes of their own, and each method has one cutoff for them and the slab. Atoms count as bonded within 1.22 times the sum of their covalent radii plus 0.1 Å, and hollows of different stacking aren't told apart. Wavenumbers are with the slab held still, so by the reduced mass the stretch of a bond to one of its atoms is too low, by up to about half where that atom is much the lighter.", "search": "The learned potential PET-MAD relaxed 112 starts, which were made by docking it at random sites. It then tried 96 changes to the lowest. Another learned potential relaxed 144 more starts. DFT relaxed 5 of the proposed structures.", "known_errors": ["Against 9 binding energies of H, O and small molecules on Ru, Rh and Ir, derived from measurements, the mean absolute error was 0.33 eV (29% of the mean size) in rev-vdW-DF2, 0.49 (43%) in r²SCAN+rVV10, 0.33 (29%) in optB88-vdW and 0.29 (25%) in RPBE. In rev-vdW-DF2, all of them were too strong. RPBE's error is mostly that of NH₃ and two alkanes, which it binds too weakly or not at all. In rev-vdW-DF2, 7 differences between them of over 0.2 eV (0.61 on average) were 25% off, and 100% had the right sign. So rev-vdW-DF2 missed our pass mark (0.2 eV and 25%, with differences under 50% off and 85% right in sign). Trends between faces are barely tested. No measured case had a halogen, a precursor or a large ligand, or was on Mo or a compound.", "A random 75 early fragments were searched again, about three times as hard and from another seed. In rev-vdW-DF2 that found a state over 0.1 eV lower (3% of a mean formation energy) in 6 of them, by at most 0.8 eV. The larger ones among them had had about 50 to 65 starts on PET-MAD, where later ones have 112."], "first_starts_that_became_something_else_on_PET-MAD": {"cyclo[CCH2CH2CH2CH2CH]* + H*": 2}, "adsorption_energy_eV": {"reaction": "cyclo[CH2CH2CH2CH2CHCH](g) → cyclo[CH2CH2CH2CH2CHCH]*", "rev-vdW-DF2": -1.9, "r²SCAN+rVV10": -2.2, "optB88-vdW": -1.86, "RPBE": -0.61, "range": "1.59 eV, 97% of their mean size (0.34 eV without RPBE)", "signs": "agree"}, "formation_energy_eV": {"reaction": "6 CH4(g) → cyclo[CH2CH2CH2CH2CHCH]* + 7 H2(g)", "rev-vdW-DF2": 3.33, "r²SCAN+rVV10": 3.72, "optB88-vdW": 3.35, "RPBE": 5.41, "range": "2.08 eV, 53% of their mean size (0.39 eV without RPBE)", "signs": "agree"}, "desorption": {"about": "Whole, by detailed balance with an ideal gas, assuming that every collision sticks with no barrier, on 15 sites a nm². It may react sooner. The adsorbate's atoms vibrate harmonically on a rigid slab, with imaginary modes and those under 50 cm⁻¹ raised to that, which understates the entropy of what is loosely bound.", "°C": [200, 300, 400], "rev-vdW-DF2_zero_point_change_on_adsorbing_eV": -0.06, "free_energy_of_adsorption_at_10_Pa_eV": {"rev-vdW-DF2": [-0.67, -0.4, -0.15], "r²SCAN+rVV10": [-0.97, -0.71, -0.45], "optB88-vdW": [-0.64, -0.37, -0.12], "RPBE": [0.62, 0.88, 1.14]}, "log10_rate_constant_per_s": {"rev-vdW-DF2": [-3.2, 0.3, 2.8], "r²SCAN+rVV10": [-6.4, -2.3, 0.5], "optB88-vdW": [-2.8, 0.6, 3.0], "RPBE": [10.5, 11.7, 12.4], "range": [16.9, 14.0, 11.9], "range_without_RPBE": [3.6, 2.9, 2.5]}}, "in_rev-vdW-DF2": {"bonded": "C to 1 Ru; C to 2 Ru", "bonds_to_the_slab_Å": {"C1–Ru(s)": [2.15], "C3–Ru(s)": [2.22, 2.42]}, "own_bonds_Å": {"C1–C3": 1.44, "C3–H4": 1.14, "C3–C5": 1.52, "C5–C8": 1.53, "C8–C11": 1.53, "C1–C14": 1.52, "C11–C14": 1.53, "C14–H16": 1.14}, "bader_charge_e": -0.2, "bader_charges_e": {"C1": -0.13, "C3": -0.2, "C5": 0.05, "C8": 0.04, "C11": 0.05, "C14": 0.04}, "work_function_eV": {"clean": 4.87, "with_it": 4.31}, "d_band_centre_of_the_bonded_atoms_when_clean_eV": -1.32, "largest_move_of_a_slab_atom_Å": 0.05, "wavenumbers_cm-1": "50 55 95 103 172 198 309 350 424 441 504 627 761 773 802 852 862 877 949 999 1017 1037 1071 1104 1125 1151 1197 1239 1261 1274 1301 1319 1325 1334 1370 1414 1422 1433 2411 2480 2873 2885 2914 2926 2968 2971 2976 3034", "poses_and_their_eV_above_it_on_the_structures_mesh": [["C to 1 Ru; C to 2 Ru", 0.0], ["C to 1 Ru (×4); H to 1 Ru (×2)", 0.02], ["C to 1 Ru; C to 2 Ru", 0.17], ["C to 1 Ru (×2); C to 2 Ru; H to 1 Ru", 0.24]], "structure_Å": "C1 0.00 0.00 1.97; H2 1.08 -0.12 2.10; C3 -0.79 -1.18 1.73; H4 -0.16 -2.14 1.84; C5 -2.18 -1.33 2.31; H6 -2.82 -1.93 1.63; H7 -2.10 -1.91 3.25; C8 -2.83 0.02 2.60; H9 -3.78 -0.14 3.13; H10 -3.09 0.52 1.65; C11 -1.90 0.92 3.41; H12 -1.61 0.40 4.35; H13 -2.40 1.85 3.69; C14 -0.62 1.22 2.62; H15 0.13 1.75 3.23; H16 -0.92 2.01 1.84; Ru(s) -0.52 0.01 -0.11; Ru(s) -0.23 -2.64 -0.12"}, "run_times": ["a search for a fragment's poses with the learned potential PET-MAD (96 atoms): 669 s on 16 vCPUs (AMD EPYC).", "relaxations with a learned potential, and not DFT (96 atoms): 22 s on one shared H100.", "rev-vdW-DF2 relaxation of a slab, 6 runs (80 to 96 atoms): 45 to 1,022 s each on 16 vCPUs (AMD EPYC, Intel Xeon).", "rev-vdW-DF2 single point on a slab, with a search for lower electronic states, 4 runs (80 to 96 atoms): 31 to 568 s each on 16 vCPUs (AMD EPYC).", "r²SCAN+rVV10 single point on a slab, with a search for lower electronic states, 2 runs (80 to 96 atoms): 170 to 211 s each on 16 vCPUs (AMD EPYC).", "optB88-vdW single point on a slab, with a search for lower electronic states, 2 runs (80 to 96 atoms): 45 to 97 s each on 16 vCPUs (AMD EPYC).", "RPBE single point on a slab, with a search for lower electronic states, 2 runs (80 to 96 atoms): 39 to 140 s each on 16 vCPUs (AMD EPYC, Intel Xeon).", "rev-vdW-DF2 force constants of an adsorbate by finite differences in the DFT code, 3 runs (96 atoms): 822 to 927 s each on 16 vCPUs (AMD EPYC)."]}